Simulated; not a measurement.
{"formula": "BaSe", "space_group": "Pm-3m", "property": "band gap under pressure", "method": {"name": "r²SCAN+rVV10, from cells of slightly less and more volume with the shape and atoms relaxed, at 0 K", "program": "dft", "known_error": "In our tests of r²SCAN on nine mostly stiff crystals without moments, the gap's dE/d ln V was on average 1.0 eV from the measured one and its dE/dP 7 meV per GPa, though a soft crystal's error per GPa can be many times that."}, "notes": ["The remaining notes are on the crystal's structure and ground state.", "A real form can lie above another if it is made at high pressure or temperature. DFT can also misrank two forms, as r²SCAN puts rutile above anatase, and hcp Co above bcc.", "The gap in r²SCAN+rVV10 is typically 20 to 30% too narrow, by our tests."], "values": {"gap_slope_with_pressure_meV_per_GPa": -34.2, "gap_slope_with_log_volume_eV": 1.55, "least_direct_gap_slope_with_log_volume_eV": 2.1, "hydrostatic_bulk_modulus_GPa": 45.3}, "measured": ["Measured on BaSe (Fm-3m): bulk modulus 39.6 GPa (298 K, isothermal).", "Measured on BaSe (Fm-3m): bulk modulus 41.5 GPa."], "structure": {"cell": {"a": 3.953}, "sites": [["Ba", "1a", 0, 0, 0], ["Se", "1b", 0.5, 0.5, 0.5]], "relaxed_in": "r²SCAN+rVV10", "starting_structure": "a calculated one from the Materials Project"}, "ground_state": {"method": "r²SCAN+rVV10", "program": "dft", "energy_above_hull_meV_per_atom": 154, "band_gap_eV": 1.6, "magnetic_order": "none"}, "notes_on_the_results": {"notes": ["With 2% less and more volume (steps of 0.02 in ln V), and the shape and atoms relaxed, the pressure changes by +0.95 and −0.87 GPa, which is a bulk modulus of 45.3 GPa.", "The r²SCAN+rVV10 gap changes by −32 meV when squeezed and by +30 meV when stretched, so dE/d ln V is 1.55 eV and dE/dP is −34.2 meV per GPa.", "The least direct gap changes by −43 meV when squeezed and by +41 meV when stretched, so its dE/d ln V is 2.10 eV and its dE/dP is −46.3 meV per GPa.", "The remaining notes are on the crystal's structure and ground state.", "The crystal lies 154 meV per atom above another structure of this formula, a measured one (COD 9008601) in space group Fm-3m."]}, "run_times": {"this_property": ["r²SCAN+rVV10 relaxation in a fixed cell, 3 runs (2 atoms, 686 k-points, 1 step): 4 s each on 4 vCPUs (AMD EPYC), summing to 12 s.", "r²SCAN+rVV10 single point with band energies, 3 runs (2 atoms, 128 k-points): from 4 s to 5 s (both of those: bands at 37 k-points) on 4 vCPUs (AMD EPYC), summing to 13 s.", "Together these used 1.7 vCPU-minutes."]}}